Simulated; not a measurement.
{"formula": "K6InS4", "space_group": "P6_3mc", "property": "Bader charges", "method": {"name": "r²SCAN+rVV10, with Bader's analysis of the density", "program": "our DFT code", "known_error": "In our tests on over 100 crystals, our DFT code's and VASP's mean charges of an element differed by 0.01 e in the median, and by about 0.3 e at most, in perchlorates, where our DFT code's match a calculation with all the electrons."}, "notes": ["Sites are numbered by element in the order of the structure's list, and are given only where an element's atoms differ by 0.05 e or more.", "A Bader charge is not an oxidation state: in a salt it's usually smaller, and in an alloy it also counts how the atoms share the space.", "Our own script averages the atoms' charges, and gives any maximum of the density on a bond between two like atoms of a non-metal or metalloid to those atoms.", "Electrons between the atoms, as in an electride, count as an atom's unless the density has a maximum there."], "structure": {"cell": {"a": 10.219, "c": 7.49}, "sites": [["K", "6c", 0.136, 0.864, 0], ["K", "6c", 0.4716, 0.5284, 0.314], ["In", "2b", "1/3", "2/3", 0.7009], ["S", "2b", "1/3", "2/3", 0.0376], ["S", "6c", 0.1987, 0.8013, 0.5972]], "relaxed_in": "r²SCAN+rVV10", "starting_structure": "a calculated one from the Alexandria database"}, "values": {"mean_charges_e": {"K": 0.76, "In": 1.13, "S": -1.36}, "charges_of_unlike_sites_e": {"K1": 0.72, "K2": 0.79}, "mean_basin_volumes_Å3": {"K": 24.2, "In": 19.1, "S": 40.7}, "electrons_outside_the_atoms_per_formula_unit": 0.24}, "ground_state": {"method": "r²SCAN+rVV10", "program": "our DFT code", "energy_above_hull_meV_per_atom": 45, "magnetic_order": "none"}, "notes_on_the_results": {"notes": ["The density has maxima away from the nuclei, whose 0.24 electrons per formula unit belong to no atom.", "The basins leave out 3% of the cell, where the density is under 0.001 electrons per bohr³ or belongs to no atom.", "The remaining notes are on the crystal's structure and ground state.", "The ground state's Fermi level lies about 1.1 eV above a gap of about 2.4 eV, with 2 electrons between them for every 22 atoms."]}, "run_times": {"this_property": ["Our DFT code, r²SCAN+rVV10 single point with Bader charges (22 atoms, 175 k-points): 47 s on 16 vCPUs (Intel Xeon)."]}}